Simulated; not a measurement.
{"formula": "CuAl", "space_group": "C2/m", "property": "Bader charges", "method": {"name": "r²SCAN, with Bader's analysis of the density", "program": "our DFT code", "known_error": "In our tests on over 100 crystals, our DFT code's and VASP's mean charges of an element differed by 0.01 e in the median, and by about 0.3 e at most, in perchlorates, where our DFT code's match a calculation with all the electrons."}, "notes": ["A Bader charge is not an oxidation state: in a salt it's usually smaller, and in an alloy it also counts how the atoms share the space.", "Our own script averages the atoms' charges, and gives any maximum of the density on a bond between two like atoms of a non-metal or metalloid to those atoms.", "Electrons between the atoms, as in an electride, count as an atom's unless the density has a maximum there.", "The remaining notes are on the crystal's structure and ground state.", "A crystal with this formula and space group has been made, but this one began from another, predicted structure, and needn't have the same arrangement of atoms."], "values": {"mean_charges_e": {"Cu": -1.13, "Al": 1.13}, "mean_basin_volumes_Å3": {"Cu": 16.6, "Al": 9.6}}, "structure": {"cell": {"a": 9.453, "b": 2.748, "c": 4.421, "beta": 114.21}, "sites": [["Cu", "4i", 0.1305, 0, 0.3019], ["Al", "4i", 0.382, 0, 0.1982]], "relaxed_in": "r²SCAN", "starting_structure": "a calculated one from the Alexandria database"}, "ground_state": {"method": "r²SCAN", "program": "our DFT code", "energy_above_hull_meV_per_atom": 66, "magnetic_order": "none"}, "notes_on_the_results": {"notes": ["The remaining notes are on the crystal's structure and ground state.", "The crystal lies 66 meV per atom above another structure of this formula, a measured one (COD 9017528) in space group C2/m too but with its atoms arranged differently."]}, "run_times": {"this_property": ["Our DFT code, r²SCAN single point with Bader charges (4 atoms, 4,096 k-points): 13 s on 16 vCPUs (AMD EPYC)."]}}